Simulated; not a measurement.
{"formula": "CrRuP2", "space_group": "Cmc2_1", "property": "relaxed structure and formation energy", "method": {"name": "r²SCAN", "program": "dft", "known_error": "On magnetic metals in our tests, it missed measured formation enthalpies by 0.08 eV per atom and volumes by 2% on average. Its competing phases and elements may have used any of our builds. Put on one zero, their energies agreed within 0.13 meV per atom in nine of ten, but about one magnetic run in fifty ended in another state."}, "notes": ["A learned potential took the relaxation's first steps, and DFT finished it. No distortion of lower symmetry was looked for, except any that an order of spins or orbitals brings, so the crystal may be unstable against one.", "The hull is built from a list of measured and predicted phases of these elements, in the same method. Most of those were relaxed by a learned potential and then loosely by DFT, which in a few left the potential's cell as it was.", "In our tests the cohesive energies of 22 transition metals missed by 0.4 eV per atom on average, and a compound carries its elements' errors in proportion.", "The states at the Fermi level are averaged over about 0.1 eV.", "A label such as Cr1 counts that element's sites, in the structure's order.", "The crystal's relaxation began in space group Pmc2_1 with 8 atoms in the primitive cell, and didn't keep that symmetry.", "Our list of phases has no other structure of this formula, so none was compared.", "r²SCAN puts the magnetic metals Cr, Fe and Co too low in energy beside many of their compounds, so one that has been made can seem unstable, most of all where that element is among its competing phases. In our tests, the formation energies of CoSb, Co₂P, Zr₂Co, HfCo₂, FeGe, FeSi and Cr₃Si lay about 0.1 to 0.2 eV per atom above measured ones, but those of Pt's alloys with Cr or Fe (CrPt₃, FePt, FePt₃ and Fe₃Pt) lay about as far below.", "r²SCAN can give a metal moments that are too large, or that the real one lacks, and can choose the wrong order."], "caution": "Some of these results are doubtful; see the notes after them.", "values": {"formation_energy_eV_per_atom": -0.595, "energy_above_hull_meV_per_atom": 41, "cohesive_energy_eV_per_atom": 4.73, "band_gap_eV": 0.0, "states_at_fermi_level_per_eV_per_atom": 0.19, "unenhanced_sommerfeld_coefficient_mJ_per_K2_per_mol_of_atoms": 0.45, "density_g_per_cm3": 6.62, "volume_Å3_per_atom": 13.48, "magnetic_order": "ferrimagnetic", "kind_of_order_is_decided_in_this_method": false, "net_moment_μB_per_formula_unit": 0.0, "dimensions_of_bonding": 3, "is_polar": true, "nearest_neighbours_Å": {"Cr–P": 2.28, "Ru–P": 2.36}, "neighbours": {"Cr1": "6 P at 2.37 to 2.48 Å, 2 Cr at 2.79 Å and 2 Ru at 2.84 Å [CrP₆ octahedron, angles 70 to 105°]", "Cr2": "6 P at 2.28 to 2.54 Å, 2 Cr at 2.80 Å and 2 Ru at 2.98 Å [CrP₆ octahedron, uneven bonds, angles 73 to 103°]", "Ru": "6 P at 2.36 to 2.47 Å, 3 Ru (2 at 2.82 and 1 at 3.00 Å) and 2 Cr at 2.84 and 2.98 Å [RuP₆ octahedron, angles 68 to 111°]", "P1": "4 Ru (2 at 2.39 and 2 at 2.47 Å), 2 Cr at 2.42 and 2.45 Å and 2 P at 2.76 Å", "P2": "2 Cr at 2.28 and 2.54 Å and 4 Ru (2 at 2.38 and 2 at 2.43 Å)", "P3": "2 Ru at 2.36 and 2.45 Å, 4 Cr at 2.37 to 2.48 Å and 1 P at 2.76 Å"}, "lowest_mixture_of_other_formulas": [{"formula": "RuP2", "space_group": "Pnnm", "share_of_atoms": 0.375, "formation_energy_eV_per_atom": -0.69, "structure_is_from": "the Materials Project"}, {"formula": "CrRuP", "space_group": "Pnma", "share_of_atoms": 0.375, "formation_energy_eV_per_atom": -0.626, "structure_is_by_analogy": true}, {"formula": "CrP", "space_group": "Pnma", "share_of_atoms": 0.25, "formation_energy_eV_per_atom": -0.571, "structure_is_from": "the Materials Project"}], "energy_above_that_mixture_meV_per_atom": 41}, "structure": {"cell": {"a": 6.604, "b": 11.93, "c": 5.476}, "sites": [["Cr", "4a", 0, 0.0222, 0], ["Cr", "4a", 0, 0.4751, 0.491], ["Ru", "8b", 0.2269, 0.2241, 0.0099], ["P", "4a", 0, 0.1639, 0.3229], ["P", "4a", 0, 0.3364, 0.7772], ["P", "8b", 0.2482, 0.0897, 0.6945]], "relaxed_in": "r²SCAN", "before_relaxation": {"source": "a calculated one, made by putting other elements into a structure from the Materials Project or the Crystallography Open Database and relaxing it with the learned potential PET-OMat", "space_group": "Pmc2_1", "cell": {"a": 3.047, "b": 6.157, "c": 5.468}, "sites": [["Cr", "2a", 0, 0.0421, 0], ["Ru", "2b", 0.5, 0.4432, 0.0099], ["P", "2a", 0, 0.3019, 0.3175], ["P", "2b", 0.5, 0.1799, 0.6963]]}}, "notes_on_the_results": {"notes": ["Through its 6 P, each Cr shares faces with 2 Cr, edges with 2 Cr and 4 Ru, and corners with 4 Cr (Cr–P–Cr 126°) and 8 Ru. Through its 6 P, Ru shares faces with 2 Ru, edges with 4 Cr and 2 Ru, and corners with 8 Cr and 4 Ru (Ru–P–Ru 126 to 128°).", "The formation energy is relative to antiferromagnetic bcc Cr, hcp Ru and black P (measured enthalpies usually start from red P or else from white P, which lies higher).", "The magnetic order is undecided, since the runs disagree on how the lowest states rank.", "Against the structure on which the magnetic orders were first compared, the lowest one's relaxation strains the crystal by up to 1.9% and shifts atoms by up to 0.17 Å.", "It has no gap, as the valence and conduction bands overlap, by at least 0.33 eV."]}, "run_times": {"relaxation_and_ground_state": ["r²SCAN single point, 10 runs (8 atoms): from 9 s (320 k-points, light settings) to 23 s (320 k-points, spin-polarised, light settings) on 4 vCPUs (AMD EPYC), summing to 2.6 min.", "r²SCAN single point, 16 runs (spin-polarised): from 9 s (16 atoms, 160 k-points, light settings) to 29 s (16 atoms, 189 k-points, light settings) on 16 vCPUs (AMD EPYC), summing to 4.1 min.", "r²SCAN relaxation, 4 runs (spin-polarised): from 11 s (8 atoms, 360 k-points, 2 steps) to 55 s (16 atoms, 200 k-points, 11 steps) on 16 vCPUs (AMD EPYC), summing to 1.9 min.", "r²SCAN single point with band energies, 5 runs (16 atoms, 420 k-points, spin-polarised): from 24 s (bands at 11 k-points) to 49 s (bands at 187 k-points) on 16 vCPUs (AMD EPYC), summing to 2.8 min.", "Together these used 2.5 vCPU-hours."]}}